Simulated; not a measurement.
{"property": "adsorption energy", "adsorbate": "SiH3(NMe2)", "adsorbate_name": "(dimethylamino)silane", "adsorbate_formula": "C2H9NSi", "surface": "a free monolayer of h-BN", "series": ["Adsorption of the monoaminosilanes on a free monolayer of h-BN, changing the amino group", "Adsorption of SiH3(NMe2) on layered materials, changing the material"], "definition": "The energy of the slab with one adsorbate, less those of the relaxed clean slab and the free adsorbate, so that a negative one means binding. It has no zero-point, thermal or spin–orbit term.", "method": "Plane-wave PAW DFT, with a dipole correction and Gaussian smearing of 0.01 eV, extrapolated to none. r²SCAN+rVV10 relaxed the slabs at a cutoff of 570 eV with the Γ point. rev-vdW-DF2, RPBE-D3, HSE06-D3 and ωB97M-V are self-consistent single points on those structures, at 510 eV (570 for ωB97M-V). D3 is the dftd3 library's, with zero damping for RPBE and Becke–Johnson damping for HSE06. The free adsorbate is in a box, at Γ, relaxed from a conformer that the learned potential OrbMol chose. The DFT code's cutoffs are the middle of a smooth edge, and its single points have its search for lower electronic states. The slab's runs have no spin, and that with the adsorbate was tested for a magnetic state.", "slab": "The sheet has the bulk crystal's lattice, and one atom is held so that it can't drift. Its cell has 25 B and 25 N, and one adsorbate on one side, which is 0.74 per nm².", "search": "The learned potential PET-MAD with D3 and another learned potential proposed poses from 240 starts and 48 further moves. DFT took a few steps in 10 trials, and went on to relax 4. The search was for the whole molecule, and didn't look for its reactions, whose products may lie much lower. Starts were put in contact, so a barrier may lie between the gas and a structure here.", "known_errors": "Against 9 measured energies of hydrocarbons, N₂ and CO on graphite or graphene, r²SCAN+rVV10 passed our check. It missed them by 0.01 eV on average (3% of their mean), and changes between like cases by 0.02 eV (7%). The other methods' errors in the energies were 6% in rev-vdW-DF2 and 6% in RPBE-D3. None of those adsorbates had Si, so this case counts as unchecked. In 76 adsorptions of molecules on silicon and, less often, its oxide and nitride, mostly weak ones, the mean differences from our values corrected to CCSD(T) were 8% (0.05 eV) for r²SCAN+rVV10, 10% for rev-vdW-DF2, 12% for ωB97M-V, 15% for RPBE-D3 and 17% for HSE06-D3. In 70 random cases, two searches that were at least as thorough as this one differed by over 0.05 eV in five (by up to 1.2 eV, or about 50%), and in a sixth only one of them found a minimum with the molecule whole. So a lower structure is missed in a few per cent or more. In 25 cases, 1.3 to 2 times the area moved the energy by 0.02 eV on average (1%), and 0.19 at most. In 27 cases on nine crystalline faces, a slab half as thick again moved it by 0.01 eV on average (1%) and 0.08 at most, but on rutile TiO₂(110) the thickness moved it by up to 0.3 eV (12%).", "adsorption_energy_eV": {"r²SCAN+rVV10": -0.44, "rev-vdW-DF2": -0.42, "RPBE-D3": -0.41, "HSE06-D3": -0.47, "ωB97M-V": -0.52}, "agreement": "The 5 functionals agree on the sign. They span 0.11 eV, or 25% of r²SCAN+rVV10's value.", "in_r²SCAN+rVV10": {"geometry": {"about": "A bond here is a distance within 0.4 Å of the sum of two covalent radii, or 0.3 Å with H.", "binding": "No atom of it is within bonding distance of the surface, and it has no ordinary hydrogen bond.", "pair_that_comes_nearest_to_a_bond_ang": {"adsorbate Si to surface N": 3.51}, "height_of_its_lowest_N_over_the_outermost_B_and_N_ang": 3.12, "largest_move_in_the_slab_but_for_H_ang": {"N": 0.07}, "shortest_distance_to_its_periodic_images_ang": 7.88}, "parts_of_the_energy_eV": {"straining_the_slab": 0.01, "straining_the_adsorbate": 0.0, "joining_the_two_in_those_shapes": -0.45}, "rVV10's_term_within_the_whole_eV": -0.27, "bader_charges_e": {"net_on_the_adsorbate's_atoms": 0.0}, "dipole_of_the_free_adsorbate_debye": 1.03, "shift_of_the_vacuum_level_on_adsorption_eV": -0.05, "structure": {"about": "In Å, from the slab's nearest atom, with z along the outward normal.", "cell_ang": [[12.503, 0.0, 0.0], [-6.251, 10.828, 0.0], [0.0, 0.0, 21.0]], "adsorbate": ["Si -1.16 3.56 3.48", "H -2.32 2.85 2.89", "H -0.99 4.92 2.90", "H -1.45 3.74 4.94", "C 1.56 3.25 3.37", "N 0.26 2.65 3.14", "C 0.26 1.22 3.34", "H 2.31 2.79 2.72", "H 1.91 3.13 4.41", "H 1.54 4.32 3.14", "H 1.01 0.75 2.70", "H 0.48 0.93 4.38", "H -0.72 0.80 3.08"], "nearest_atoms_of_the_slab": ["B 0.00 0.00 0.00", "N 0.00 1.44 -0.03", "B 1.25 2.17 -0.01", "N 2.50 1.44 0.02", "N 1.25 3.61 -0.03", "N 1.25 -0.72 0.02", "B 3.75 2.16 0.03", "B 2.50 4.33 0.00", "B 0.00 4.33 -0.02", "B 2.50 0.00 0.03", "N 3.75 3.61 0.03", "B -1.25 2.16 -0.01", "N 0.00 5.77 0.00", "N -1.25 3.61 -0.02", "N -2.50 1.44 0.01", "B -2.50 4.33 0.00", "B -3.75 2.17 0.03", "B -1.25 6.50 0.02", "N -3.75 3.61 0.02", "N -2.50 5.77 0.02", "N -1.25 -0.72 0.02", "N 2.50 5.77 0.02", "B -2.50 0.00 0.02", "B 1.25 6.50 0.01"]}}, "orbital_levels_from_the_vacuum_eV": {"about": "A thin slab's edges differ from a thick crystal's, and may be those of either face. An empty level within 1.2 eV of the vacuum is left out.", "r²SCAN+rVV10": {"clean_slab_over_the_whole_zone": {"highest_filled": -6.03}, "free_adsorbate": {"highest_filled": -5.36}, "clean_slab_on_the_mesh": {"highest_filled": -6.44}, "with_the_adsorbate_on_the_mesh": {"highest_filled": -5.44, "shares_of_those_on_the_adsorbate": [0.98]}}, "HSE06": {"clean_slab_over_the_whole_zone": {"highest_filled": -6.57}, "free_adsorbate": {"highest_filled": -6.06}, "clean_slab_on_the_mesh": {"highest_filled": -7.0}, "with_the_adsorbate_on_the_mesh": {"highest_filled": -6.1, "shares_of_those_on_the_adsorbate": [0.98]}}}, "runs_below": "They are those on the slab with its adsorbate, and any that ran out of memory. The references' had like inputs, and are left out with their warnings. The first steps were stopped after six on purpose, which the DFT code can call a failure.", "run_times": ["relaxations with a learned potential, and not DFT (63 atoms): 9 s on one shared H100.", "search for poses with the learned potential PET-MAD-S 1.6.0 and D3 (63 atoms): 995 s on 16 vCPUs (AMD EPYC).", "r²SCAN+rVV10 first steps from several poses in the DFT code, 3 runs (63 atoms): 96 to 466 s each on 8 vCPUs (AMD EPYC, Intel Xeon).", "r²SCAN+rVV10 relaxation, 4 runs (63 atoms): 26 to 152 s each on 8 vCPUs (AMD EPYC).", "r²SCAN+rVV10 single point, 2 runs (63 atoms): 70 to 100 s each on 8 vCPUs (AMD EPYC).", "rev-vdW-DF2 and RPBE single points (63 atoms): 28 s on 8 vCPUs (AMD EPYC).", "HSE06 single point (63 atoms): 18 s on one H200.", "ωB97M-V single point (63 atoms): 12 s on one H200."]}